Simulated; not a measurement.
{"formula": "PdSbO4", "space_group": "P2/c", "property": "effective masses", "method": {"name": "r²SCAN without spin–orbit coupling or phonons, as the bare bands' conductivity masses, averaged over each edge's carriers at 300 K", "program": "The DFT code and BoltzTraP2 26.3.1", "known_error": "We have no test on magnets, whose masses depend strongly on the functional."}, "notes": ["A carrier's mass is the harmonic mean over directions.", "The distance to the next band is the least at one k-point, among the states within 0.1 eV of the edge.", "Spin–orbit coupling on its heavy atoms can change the masses markedly.", "The moments are held in their order, which a real crystal may have lost at 300 K. Another order, even of nearly the same energy, can halve or double a heavy mass.", "The remaining notes are on the crystal's structure and ground state.", "r²SCAN can choose the wrong magnetic order, or give one to a crystal that really has none."], "caution": "Some of these results are doubtful; see the notes after them.", "structure": {"cell": {"a": 4.647, "b": 5.758, "c": 5.177, "beta": 93.55}, "sites": [["Pd", "2e", 0, 0.1539, 0.25], ["Sb", "2f", 0.5, 0.6548, 0.25], ["O", "4g", 0.2386, 0.114, 0.5818], ["O", "4g", 0.2758, 0.3941, 0.0641]], "relaxed_in": "r²SCAN", "starting_structure": "a calculated one from the Open Quantum Materials Database"}, "values": {"electron_mass_mₑ": 2.2, "electron_masses_by_direction_mₑ": {"along [101]": 0.95, "at 6° from [10−1]": 5.2, "along b": 7.7}, "electron_density_of_states_mass_mₑ": 6.9, "effective_density_of_conduction_states_at_300_K_per_cm3": 4.6e+20, "distance_to_the_next_conduction_band_of_its_spin_eV": 0.23, "hole_mass_mₑ": 2.1, "hole_masses_by_direction_mₑ": {"along b": 1.0, "at 6° from c": 2.9, "at 6° from the normal to the bc plane": 11}, "hole_density_of_states_mass_mₑ": 3.7, "effective_density_of_valence_states_at_300_K_per_cm3": 1.8e+20, "distance_to_the_next_valence_band_of_its_spin_eV": 0.0}, "ground_state": {"method": "r²SCAN", "program": "dft", "energy_above_hull_meV_per_atom": 43, "magnetic_order": "antiferromagnetic"}, "notes_on_the_results": {"notes": ["The gap of these bands, 0.16 eV, is well under HSE06's, 1.28, but HSE06 can overstate the gaps of such compounds, so either may be the nearer.", "The real crystal may be a metal, without these band edges.", "The magnetic cell is twice as large as the crystal's primitive cell. That folds the bands, so the next band can be the same one, brought from another wavevector.", "The remaining notes are on the crystal's structure and ground state.", "The crystal lies 43 meV per atom above another structure of this formula, one from OQMD in space group I4_1md.", "Without a U, the gap in r²SCAN of a compound with moments on an open d shell can be several times too narrow."]}, "run_times": {"this_property": ["r²SCAN single point with band energies, 6 runs (24 atoms, 336 k-points, spin-polarised): from 37 s (bands at 37 k-points) to 78 s (bands at 320 k-points) on 16 vCPUs (AMD EPYC), summing to 6.1 min.", "BoltzTraP2, band interpolation and Boltzmann transport (24 atoms, 8 bands, 612 irreducible k-points): 29 s on 4 vCPUs (AMD EPYC).", "Together these used 99 vCPU-minutes."]}}